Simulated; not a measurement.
{"formula": "Ba3GaS4Cl", "space_group": "Pnma", "property": "refractive index and optical absorption", "method": {"name": "r²SCAN+rVV10 by independent particles, moved to HSE06's gap, without excitons, local fields, phonons or spin–orbit coupling", "program": "dft", "known_error": "In our tests on 54 crystals with direct gaps over 1.2 eV, it missed the refractive index measured below the gap by 3% on average, while Abbe numbers were about a quarter too high, and absorption near the edge was often only half the measured."}, "notes": ["The remaining notes are on the crystal's structure and ground state.", "The gap in r²SCAN+rVV10 is typically 20 to 30% too narrow, by our tests."], "values": {"refractive_index_at_long_wavelengths": 2.13, "electronic_permittivity": 4.56, "refractive_index_at_589_nm": 2.21, "refractive_index_at_589_nm_by_polarisation": {"along a": 2.2, "along b": 2.24, "along c": 2.18}, "birefringence_at_long_wavelengths": 0.049, "birefringence_at_589_nm": 0.054, "abbe_number": 22, "onset_of_direct_absorption_at_1_per_μm_eV": 4.47, "onset_above_band_gap_eV": 0.27, "onset_of_direct_absorption_at_10_per_μm_eV": 4.87, "direct_absorption_at_589_nm_per_μm": 0, "efficiency_of_an_ideal_solar_cell_0.5_μm_thick_by_direct_absorption_percent": 0.0}, "structure": {"cell": {"a": 12.261, "b": 9.573, "c": 8.411}, "sites": [["Ba", "4c", 0.0186, 0.25, 0.0865], ["Ba", "8d", 0.1676, 0.0195, 0.5833], ["Ga", "4c", 0.3934, 0.25, 0.8104], ["S", "4c", 0.2119, 0.25, 0.8621], ["S", "4c", 0.4932, 0.25, 0.0366], ["S", "8d", 0.0736, 0.5478, 0.1873], ["Cl", "4c", 0.2685, 0.25, 0.3316]], "relaxed_in": "r²SCAN+rVV10", "starting_structure": "a measured one from the Crystallography Open Database"}, "ground_state": {"method": "r²SCAN+rVV10", "program": "dft", "energy_above_hull_meV_per_atom": 0, "magnetic_order": "none"}, "notes_on_the_results": {"notes": ["Every transition is moved up by 0.62 eV, which makes the least direct gap 4.20 eV, as in HSE06. That is also its band gap.", "The transition across r²SCAN+rVV10's least direct gap, at Γ, is weak: its Kane energy 2|p|²/m is 0.48 eV, as a mean over polarisations (0.00 along a, 0.00 along b and 1.4 along c). The first transition at that point whose mean Kane energy is 1 eV or more lies 0.57 eV higher.", "Some polarisation reaches 1 per μm at 4.31 eV, and at 4.52 eV all of them do, a spread of 0.22 eV. By axis, it is first reached at 4.52 eV along a, 4.48 eV along b and 4.31 eV along c.", "Up to 11 eV, the mean ε₂, smoothed by 0.1 eV, has peaks of 6.9 at 5.6 eV and 8.2 at 7.2 eV.", "The onsets share the error of HSE06's gap. In our tests on crystals other than halides to which it gave 4 to 6 eV, HSE06 missed 14 measured band gaps by 0.4 eV on average, nearly always too narrow, and 28 edges of absorption by as much, either way."]}, "run_times": {"this_property": ["HSE06 single point with band energies (36 atoms, 8 k-points, bands at 5 k-points): 37 s on 32 vCPUs (AMD EPYC).", "r²SCAN+rVV10 single point with independent-particle optics (36 atoms, 24 k-points, 383 bands, k·p interpolation between the k-points): 79 s on 16 vCPUs (AMD EPYC).", "r²SCAN+rVV10 single point with independent-particle optics (36 atoms, 24 k-points, 1 k-point for the optics, 146 empty bands): 52 s on 16 vCPUs (AMD EPYC).", "Together these used 55 vCPU-minutes."]}}